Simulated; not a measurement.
{"formula": "Rb3Sr2NpSe6", "space_group": "C2/m", "property": "Bader charges", "method": {"name": "r²SCAN+rVV10, with Bader's analysis of the density", "program": "our DFT code", "known_error": "In our tests on over 100 crystals, our DFT code's and VASP's mean charges of an element differed by 0.01 e in the median, and by about 0.3 e at most, in perchlorates, where our DFT code's match a calculation with all the electrons."}, "notes": ["A Bader charge is not an oxidation state: in a salt it's usually smaller, and in an alloy it also counts how the atoms share the space.", "Our own script averages the atoms' charges, and gives any maximum of the density on a bond between two like atoms of a non-metal or metalloid to those atoms.", "The values leave out spin–orbit coupling.", "The remaining notes are on the crystal's structure and ground state.", "A partly filled 5f shell has several states in r²SCAN, and a calculation can end in one that is up to 0.1 eV per atom above the lowest, with another gap and another ranking of the magnetic orders.", "The ground state's moments on neptunium are the spins alone, without the orbital moments that spin–orbit coupling brings. The real moments on neptunium, and their order, may be quite different, or they may vanish.", "r²SCAN puts the filled 5f levels of neptunium too high and the empty ones too low, so the real gap may be much wider than r²SCAN's.", "With spin–orbit coupling a gap in r²SCAN+rVV10 is usually too narrow, so it needn't be nearer the real one than the gap without.", "r²SCAN+rVV10 can choose the wrong magnetic order, or give one to a crystal that really has none."], "caution": "The crystal's structure or ground state is in some doubt; see the notes after the results.", "structure": {"cell": {"a": 7.591, "b": 13.131, "c": 8.284, "beta": 107.79}, "sites": [["Rb", "2a", 0, 0, 0], ["Rb", "4g", 0, 0.3255, 0], ["Sr", "4h", 0, 0.1659, 0.5], ["Np", "2d", 0, 0.5, 0.5], ["Se", "4i", 0.269, 0, 0.7051], ["Se", "8j", 0.2185, 0.3488, 0.7027]], "relaxed_in": "r²SCAN+rVV10", "starting_structure": "a calculated one from the Alexandria database"}, "values": {"mean_charges_e": {"Rb": 0.79, "Sr": 1.5, "Np": 1.93, "Se": -1.22}, "mean_basin_volumes_Å3": {"Rb": 29.2, "Sr": 19.7, "Np": 19.9, "Se": 41.0}}, "ground_state": {"method": "r²SCAN+rVV10", "program": "our DFT code", "energy_above_hull_meV_per_atom": 25, "magnetic_order": "antiferromagnetic"}, "notes_on_the_results": {"notes": ["The remaining notes are on the crystal's structure and ground state.", "The ground state's band edges weren't searched for again with spin–orbit coupling, so its gap with that may be too wide."]}, "run_times": {"this_property": ["Our DFT code, r²SCAN+rVV10 single point with Bader charges (24 atoms, 60 k-points, spin-polarised): 2.5 min on 16 vCPUs (Intel Xeon)."]}}